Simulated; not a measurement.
{"formula": "Er3Ni13B2", "space_group": "P6/mmm", "property": "electric field gradients and quadrupole couplings", "method": {"name": "r²SCAN", "program": "our DFT code", "known_error": "In our tests on 74 crystals, none a known magnet or with a U, 83 quadrupole couplings lay typically 10% from the measured ones, but small ones can be far off, and in four salts with nearly degenerate d orbitals Fe's Mössbauer splittings were mostly 1.6 to 3 times too large."}, "notes": ["The gradients are for atoms at rest. Vzz is the tensor's principal value of largest size. A coupling is the size of eQVzz/h, for the isotope's tabulated quadrupole moment Q (Stone, IAEA, INDC(NDS)-0833, 2021). A site's number counts its element's sites in the structure's order.", "The gradients are those of the magnetic state, whose order, uneven filling of the orbitals or slight distortion can give a site a gradient or an asymmetry that the structure's symmetry forbids. Where it makes a site's atoms differ, the largest is given. An NQR line leaves out the hyperfine field of that order, which would split it.", "In our tests on five metals of lanthanides with 4f in the core, each relaxed in both codes, our DFT code's and VASP's gradients at atoms other than the lanthanide and Pt differed by up to a quarter, and small ones and their asymmetries by more.", "Any hyperfine field from the 4f moments of Er is left out.", "The remaining notes are on the crystal's structure and ground state.", "Er is calculated as trivalent, with its 4f electrons held in the core, so their moment and levels are left out. Its PAW file is pslibrary's, regenerated with an added f projector that was set by agreement with VASP."], "caution": "Some of these results are doubtful; see the notes after them.", "values": {"sites": {"Er1": {"Vzz_1e21_V_per_m2": null}, "Er2": {"Vzz_1e21_V_per_m2": null}, "Ni1": {"Vzz_1e21_V_per_m2": -0.62, "asymmetry": 0.78, "isotope": "61Ni", "quadrupole_coupling_size_MHz": 2.42, "highest_NQR_line_MHz": 1.32}, "Ni2": {"Vzz_1e21_V_per_m2": null}, "Ni3": {"Vzz_1e21_V_per_m2": -3.9, "asymmetry": 0.08, "isotope": "61Ni", "quadrupole_coupling_size_MHz": 15.3, "highest_NQR_line_MHz": 7.64}, "B": {"Vzz_1e21_V_per_m2": -0.67, "asymmetry": 0.0, "Vzz_axis": "along c", "isotope": "11B", "quadrupole_coupling_size_MHz": 0.655, "highest_NQR_line_MHz": 0.328}}}, "structure": {"cell": {"a": 4.872, "c": 10.782}, "sites": [["Er", "1a", 0, 0, 0], ["Er", "2e", 0, 0, 0.3272], ["Ni", "3g", 0.5, 0, 0.5], ["Ni", "4h", "1/3", "2/3", 0.3198], ["Ni", "6i", 0.5, 0, 0.1342], ["B", "2c", "1/3", "2/3", 0]], "relaxed_in": "r²SCAN", "starting_structure": "a calculated one from the Materials Project"}, "ground_state": {"method": "r²SCAN", "program": "our DFT code", "energy_above_hull_meV_per_atom": 3, "magnetic_order_without_4f_moments": "antiferromagnetic", "kind_of_order_is_decided_in_this_method": false}, "notes_on_the_results": {"notes": ["In 10²¹ V/m², Vzz comes out as +17.3 (asymmetry 0.00) at Er1 and +13.8 (asymmetry 0.00) at Er2. That isn't given as a value, since the 4f electrons are frozen as a round shell, which leaves out their own gradient.", "In 10²¹ V/m², Vzz comes out as +0.27 (asymmetry 0.00) at Ni2. That isn't given as a value, since it changes much with the k-points.", "By Löwdin's projections, B's p orbital along the axis of Vzz holds 1.02 electrons, and the two across it 0.90 each on average. These counts move charge from anions to cations, so they compare only between sites with like neighbours, and to about 0.03 electron. In our tests an imbalance of under 0.2 electron followed the gradient poorly.", "The gradient at Ni1 and Ni3 is less sure than the known error says. In our repeats of gradients over 0.3 × 10²¹ V/m² that passed our other checks, our DFT code's and VASP's sizes differed by over a quarter at 17 of 48 sites of Ni and 12 of 44 of Ir, against 4% of all others.", "At Ni1 and Ni3, a coarser mesh of k-points may change the gradient by up to a quarter, or by 0.04 × 10²¹ V/m² where it is small.", "The remaining notes are on the crystal's structure and ground state.", "The magnetic order is undecided, since the lowest states are too close to rank with confidence. DFT often gives a metal weak moments, outside its 4f shells, that the real one lacks, so this one's may not be real. In the real crystal, ordered 4f spins can induce such weak moments, and set their order."]}, "run_times": {"this_property": ["Our DFT code, r²SCAN single point with electric field gradients, 2 runs (36 atoms, spin-polarised): 70 s (162 k-points) and 88 s (363 k-points) on 16 vCPUs (Intel Xeon).", "Our DFT code, r²SCAN single point (36 atoms, 300 k-points, spin-polarised): 1.8 min on 16 vCPUs (AMD EPYC).", "Together these used 71 vCPU-minutes."]}}